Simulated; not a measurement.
{"material": "amorphous SiO₂/largely crystalline HfO₂ with an oxide layer of 75% Ca and 25% V", "family": "dipole layers between amorphous silica and largely crystalline hafnia", "design": {"dopant": "Ca", "codopant": "V", "share": 25}, "added_cations_1e14_per_cm2": {"Ca": 5.44, "V": 1.81}, "method": "Learned potentials made this structure. NEP89 quenched the two films, and PET-MAD relaxed them, and then, with every mass set to 25 u, melted the middle of the stack at 5000 K, held it at 3200 K for 4.5 ps, cooled it to 1400 K in 9 ps and then to 100 K, and relaxed it. r²SCAN at 500 eV (PAW, Γ point, dipole correction) then relaxed it for up to 12 steps, towards 0.12 eV/Å. Atoms tagged 0 stayed where the potentials put them, and those tagged 2 moved as one body. The undoped stacks' and crystalline oxides' values were calculated beforehand in the DFT code, with the same PAW files. A threshold shift is the vacuum step of a blank, which is the same stack with a layer of HfO₂, less this stack's.", "check_against_measurements": "This method missed its check: for six elements, differences between mean shifts were 0.32 V off, where 0.25 was allowed and predicting no change gives 0.44. That supports a large change's direction, and not its size. The other quantities are unchecked. No measured shift was compared for Ca. No measured shift was compared for V.", "limits": "There is no silicon channel, gate metal or fixed charge, and the layer was put at the interface by hand. The potentials have no explicit long-range electrostatics. PET-MAD's energies favour large dipoles more than r²SCAN's do, so it probably exaggerates differences between layers. The slab's free faces can set its gap. The melt's height is fixed by an assumed volume for each oxide, which the added thickness mostly repeats.", "note": "This is one small glass. Its step scatters from glass to glass by 0.6 to 1.2 V, depending on the layer, so only the mean of many is a prediction. A state's shares are as the DFT code divides it among the atoms, and another division would give other shares.", "zero_of_the_shifts": "The blank only adds HfO₂ to HfO₂, which should shift nothing, yet its vacuum step lies 0.26 ± 0.05 V from that of the stack with no layer, for an unknown cause. So the zero of these shifts is unsure by about that much, and those from the blank were mostly more negative than the measured ones.", "threshold_shift_of_all_cells_V": {"mean": -0.585, "standard_error": 0.078, "cells": 127, "mean_from_the_stack_with_no_layer": -0.326}, "r2SCAN": {"vacuum_step_hafnia_less_silica_eV": -0.085, "slab_gap_eV": 2.201, "highest_filled_state_shares": {"O": 0.96, "Si": 0.0, "Hf": 0.04, "Ca": 0.0, "V": 0.0}, "lowest_empty_state_shares": {"O": 0.23, "Si": 0.0, "Hf": 0.02, "Ca": 0.01, "V": 0.74}, "threshold_shift_V": -1.337, "largest_force_left_eV_per_angstrom": 0.076, "dopants": {"Ca": {"effective_coordination_number": 4.67, "oxygen_bond_angstrom": 2.331, "share_of_its_oxygens_on_Si": 0.42, "share_of_its_oxygens_on_Hf": 0.63}, "V": {"effective_coordination_number": 4.17, "oxygen_bond_angstrom": 1.742, "share_of_its_oxygens_on_Si": 0.22, "share_of_its_oxygens_on_Hf": 0.67}}, "Si_O_Si_bridges": 43, "oxygens_on_one_Si": 10, "O_O_bonds": 0}, "structure_from_the_learned_potentials": {"cell_angstrom": [10.5, 10.5, 29.0], "elements": "O O Si O O O O O O Si Si O Si Si Si O O O Si O O O Si O O O Si Si O O Si O O O Si O Si O O Si O O O O O Si O Si O Si Si O O Si Si Si O O O O O Si O O O O Si Si O O O O Hf Hf O Hf O O Hf O Hf O O Hf Hf O Hf O Hf O O O O O O Hf O O O O O Hf O Hf O O Hf Hf O O Hf O O O O O O O O O Hf O O O O Hf O O Hf Hf Hf O O Hf O Hf Hf O O O O O Hf O Ca Ca Ca O O Ca O V Ca O O O Ca O O O O O V", "tags": "1000010001111101010001000001111010010001110111011001110010010001001010101112121211112221212222111111221111212121222121221211221211112222222211221111111111111111111", "positions_angstrom": [[2.776, 5.48, 10.406], [2.27, 1.735, 8.549], [4.449, 5.534, 6.352], [8.019, 7.15, 5.359], [8.524, 3.012, 6.583], [0.131, 5.03, 10.66], [5.318, 6.712, 5.611], [0.569, 9.319, 8.799], [6.514, 10.289, 7.849], [3.021, 0.842, 9.796], [1.329, 7.525, 12.572], [5.946, 8.382, 9.902], [9.922, 1.617, 12.502], [3.297, 9.975, 12.493], [6.81, 8.898, 8.667], [9.61, 0.124, 12.187], [5.598, 1.404, 5.986], [8.357, 9.048, 9.334], [6.651, 0.181, 6.251], [6.735, 7.722, 7.557], [9.37, 0.597, 8.003], [3.868, 4.097, 12.325], [8.494, 4.187, 7.696], [1.124, 5.967, 8.474], [9.398, 8.479, 7.05], [2.342, 7.92, 7.328], [1.857, 1.486, 6.961], [9.714, 3.736, 10.356], [4.175, 1.91, 10.484], [8.316, 8.216, 17.572], [7.658, 3.626, 12.489], [7.057, 4.287, 8.396], [2.601, 6.225, 16.164], [2.818, 5.676, 6.258], [5.484, 4.293, 8.741], [2.367, 1.573, 15.954], [4.62, 2.615, 6.484], [8.17, 0.663, 5.814], [8.886, 5.684, 7.28], [5.607, 8.032, 11.481], [2.17, 8.879, 12.967], [4.812, 6.607, 11.725], [1.88, 10.378, 6.729], [4.538, 9.193, 11.789], [10.327, 2.462, 11.135], [1.281, 6.004, 10.08], [4.791, 5.529, 7.947], [1.146, 5.505, 16.265], [6.144, 2.828, 12.242], [1.972, 9.331, 7.963], [1.638, 6.504, 7.008], [8.242, 3.995, 11.019], [0.63, 1.91, 13.607], [3.504, 5.65, 11.853], [9.27, 1.555, 6.679], [6.573, 7.714, 5.937], [1.106, 7.428, 10.879], [0.367, 1.914, 6.402], [4.869, 4.063, 5.752], [4.024, 0.233, 13.734], [4.868, 2.918, 8.086], [9.285, 6.987, 6.398], [3.149, 9.836, 8.955], [5.317, 4.292, 10.305], [9.59, 3.572, 8.724], [6.321, 9.27, 5.464], [4.797, 3.164, 11.331], [9.541, 9.507, 8.306], [2.513, 0.314, 11.269], [3.066, 2.214, 6.164], [2.396, 6.279, 12.869], [0.346, 6.641, 6.006], [4.677, 4.299, 19.508], [8.026, 4.256, 19.499], [9.831, 0.422, 19.952], [2.915, 0.661, 22.104], [6.417, 0.311, 19.973], [8.164, 9.753, 21.625], [4.715, 9.575, 19.448], [6.413, 7.348, 23.638], [9.9, 1.669, 18.292], [8.2, 2.888, 17.779], [9.806, 8.386, 19.671], [6.236, 1.96, 17.546], [9.914, 5.909, 22.115], [2.91, 4.535, 23.589], [8.168, 3.244, 23.212], [2.95, 0.431, 19.959], [4.666, 8.496, 23.209], [6.411, 8.352, 19.304], [1.166, 7.025, 21.823], [4.663, 1.779, 21.818], [4.665, 7.027, 21.82], [2.912, 9.785, 23.572], [1.124, 5.414, 17.951], [8.079, 9.541, 19.511], [1.23, 4.085, 15.446], [1.142, 0.328, 18.088], [8.24, 0.24, 17.822], [8.625, 9.51, 15.032], [9.913, 7.347, 23.638], [2.915, 5.908, 22.115], [1.118, 2.819, 18.058], [1.121, 4.183, 19.584], [4.388, 3.031, 17.712], [9.816, 3.134, 19.751], [6.414, 5.911, 22.112], [2.823, 1.68, 18.319], [9.918, 2.094, 23.632], [2.88, 5.677, 19.915], [8.165, 8.499, 23.21], [10.155, 6.145, 16.129], [8.169, 4.503, 21.632], [1.169, 1.779, 21.813], [1.16, 9.75, 21.625], [6.317, 3.076, 19.377], [6.417, 9.791, 23.581], [2.964, 8.424, 19.717], [4.67, 9.752, 21.626], [9.919, 4.537, 23.589], [1.139, 9.442, 19.504], [2.914, 2.091, 23.638], [6.389, 5.535, 20.031], [9.962, 5.68, 19.926], [4.66, 4.501, 21.633], [4.664, 3.244, 23.213], [4.714, 5.696, 17.995], [6.415, 4.538, 23.583], [2.933, 6.947, 18.262], [6.371, 6.978, 17.602], [9.871, 6.887, 18.24], [4.435, 8.22, 17.663], [8.163, 7.028, 21.821], [9.916, 0.66, 22.105], [6.414, 2.097, 23.634], [1.165, 8.494, 23.21], [6.414, 0.662, 22.106], [2.917, 7.345, 23.641], [9.914, 9.789, 23.58], [8.166, 1.778, 21.818], [1.149, 7.965, 18.003], [2.922, 3.127, 19.792], [1.167, 3.243, 23.211], [1.165, 4.499, 21.63], [4.368, 9.727, 15.932], [6.172, 1.352, 14.07], [9.146, 8.654, 11.644], [6.417, 8.402, 15.974], [8.1, 5.674, 18.037], [4.598, 4.625, 15.963], [8.511, 2.347, 13.106], [7.691, 9.575, 16.34], [7.808, 7.025, 14.239], [6.449, 0.391, 16.045], [4.568, 0.462, 17.894], [6.223, 2.936, 15.794], [8.134, 4.289, 15.914], [6.501, 5.889, 15.912], [10.349, 7.469, 13.14], [6.978, 8.035, 12.328], [10.114, 1.882, 16.107], [7.655, 4.794, 13.554], [1.006, 2.312, 15.296]]}, "structure_after_r2SCAN": {"cell_angstrom": [10.5, 10.5, 29.0], "elements": "O O Si O O O O O O Si Si O Si Si Si O O O Si O O O Si O O O Si Si O O Si O O O Si O Si O O Si O O O O O Si O Si O Si Si O O Si Si Si O O O O O Si O O O O Si Si O O O O Hf Hf O Hf O O Hf O Hf O O Hf Hf O Hf O Hf O O O O O O Hf O O O O O Hf O Hf O O Hf Hf O O Hf O O O O O O O O O Hf O O O O Hf O O Hf Hf Hf O O Hf O Hf Hf O O O O O Hf O Ca Ca Ca O O Ca O V Ca O O O Ca O O O O O V", "tags": "1000010001111101010001000001111010010001110111011001110010010001001010101112121211112221212222111111221111212121222121221211221211112222222211221111111111111111111", "positions_angstrom": [[2.595, 5.154, 10.417], [2.27, 1.735, 8.549], [4.449, 5.534, 6.352], [8.019, 7.15, 5.359], [8.524, 3.012, 6.583], [-0.06, 5.074, 10.646], [5.318, 6.712, 5.611], [0.569, 9.319, 8.799], [6.514, 10.289, 7.849], [2.914, 0.8, 9.773], [1.282, 7.387, 12.533], [5.85, 8.426, 9.845], [9.687, 1.396, 12.212], [3.056, 9.926, 12.356], [6.81, 8.898, 8.667], [9.365, -0.021, 11.655], [5.598, 1.404, 5.986], [8.342, 9.009, 9.31], [6.651, 0.181, 6.251], [6.735, 7.722, 7.557], [9.37, 0.597, 8.003], [3.835, 4.008, 12.333], [8.494, 4.187, 7.696], [1.124, 5.967, 8.474], [9.398, 8.479, 7.05], [2.342, 7.92, 7.328], [1.857, 1.486, 6.961], [9.614, 3.715, 10.352], [4.024, 1.826, 10.473], [7.205, 7.62, 17.088], [7.448, 3.371, 12.344], [7.057, 4.287, 8.396], [1.447, 5.857, 15.746], [2.818, 5.676, 6.258], [5.484, 4.293, 8.741], [1.479, 1.11, 15.755], [4.62, 2.615, 6.484], [8.17, 0.663, 5.814], [8.886, 5.684, 7.28], [5.389, 7.992, 11.363], [2.101, 8.748, 12.976], [4.547, 6.589, 11.482], [1.88, 10.378, 6.729], [4.385, 9.209, 11.722], [10.265, 2.433, 11.064], [1.202, 5.901, 10.073], [4.791, 5.529, 7.947], [0.01, 5.117, 15.817], [6.002, 2.533, 12.057], [1.972, 9.331, 7.963], [1.638, 6.504, 7.008], [8.11, 3.892, 10.953], [0.271, 1.432, 13.44], [3.382, 5.514, 11.794], [9.27, 1.555, 6.679], [6.573, 7.714, 5.937], [1.217, 7.332, 10.847], [0.367, 1.914, 6.402], [4.869, 4.063, 5.752], [3.621, 0.284, 13.574], [4.868, 2.918, 8.086], [9.285, 6.987, 6.398], [3.149, 9.836, 8.955], [5.24, 4.228, 10.296], [9.59, 3.572, 8.724], [6.321, 9.27, 5.464], [4.681, 3.067, 11.274], [9.541, 9.507, 8.306], [2.254, 0.232, 11.158], [3.066, 2.214, 6.164], [2.337, 6.135, 12.871], [0.346, 6.641, 6.006], [3.536, 3.868, 19.075], [6.921, 3.73, 19.107], [8.735, -0.077, 19.553], [1.782, 0.164, 21.67], [5.33, -0.159, 19.495], [7.032, 9.256, 21.191], [3.605, 9.099, 19.019], [5.281, 6.851, 23.204], [8.834, 1.152, 17.882], [7.085, 2.291, 17.431], [8.676, 7.87, 19.27], [5.063, 1.547, 17.208], [8.782, 5.412, 21.681], [1.778, 4.038, 23.155], [7.036, 2.747, 22.778], [1.848, -0.076, 19.542], [3.534, 7.999, 22.775], [5.313, 7.874, 18.871], [0.034, 6.528, 21.389], [3.531, 1.283, 21.384], [3.533, 6.53, 21.386], [1.78, 9.288, 23.138], [-0.071, 4.951, 17.488], [6.985, 9.033, 19.125], [0.16, 3.67, 15.062], [0.053, -0.146, 17.702], [7.426, -0.422, 17.401], [7.636, 9.107, 14.639], [8.781, 6.85, 23.204], [1.782, 5.411, 21.681], [0.025, 2.363, 17.564], [0.003, 3.714, 19.137], [3.274, 2.614, 17.309], [8.742, 2.635, 19.323], [5.281, 5.414, 21.678], [1.731, 1.207, 17.938], [8.786, 1.598, 23.198], [1.742, 5.204, 19.444], [7.032, 8.002, 22.776], [9.014, 5.756, 15.652], [7.037, 4.006, 21.198], [0.036, 1.282, 21.379], [0.028, 9.254, 21.191], [5.175, 2.616, 19.002], [5.284, 9.294, 23.147], [1.861, 7.939, 19.277], [3.538, 9.255, 21.192], [8.787, 4.04, 23.155], [0.023, 8.949, 19.093], [1.782, 1.594, 23.204], [5.257, 5.069, 19.579], [8.842, 5.175, 19.516], [3.528, 4.004, 21.199], [3.532, 2.747, 22.779], [3.579, 5.244, 17.526], [5.283, 4.041, 23.149], [1.823, 6.505, 17.805], [5.226, 6.521, 17.183], [8.751, 6.391, 17.85], [3.343, 7.781, 17.22], [7.031, 6.531, 21.387], [8.784, 0.163, 21.671], [5.282, 1.6, 23.2], [0.032, 7.998, 22.776], [5.282, 0.165, 21.672], [1.785, 6.848, 23.207], [8.782, 9.292, 23.146], [7.034, 1.282, 21.384], [0.01, 7.493, 17.604], [1.789, 2.656, 19.383], [0.035, 2.746, 22.777], [0.032, 4.003, 21.196], [3.403, 9.376, 15.492], [5.731, 0.993, 13.868], [8.848, 8.452, 11.854], [5.37, 8.004, 15.555], [7.008, 5.119, 17.631], [3.539, 4.149, 15.46], [8.328, 2.106, 12.871], [6.702, 9.115, 15.976], [7.011, 6.62, 14.219], [5.537, -0.02, 15.821], [3.48, 0.022, 17.497], [5.214, 2.53, 15.452], [7.102, 3.855, 15.678], [5.423, 5.454, 15.499], [10.315, 7.335, 13.072], [6.693, 7.835, 12.266], [9.126, 1.325, 15.665], [7.233, 4.479, 13.432], [0.116, 1.873, 15.128]]}, "run_times": ["melt and quench of 2 cells with the learned potential PET-MAD, 64 runs (163 atoms): 2,409 to 5,309 s each on 4 vCPUs (AMD EPYC, Intel Xeon).", "r²SCAN relaxation, 127 runs (163 atoms): 123 to 1,104 s each on 16 vCPUs (AMD EPYC, Intel Xeon).", "HSE06 single point, 4 runs (163 atoms): 705 to 958 s each on 16 vCPUs (AMD EPYC, Intel Xeon)."]}